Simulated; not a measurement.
{"formula": "CaY3Ir", "space_group": "P2_1/m", "property": "plasma frequency and Fermi velocity", "method": {"name": "r²SCAN", "program": "The DFT code and BoltzTraP2 26.3.1", "known_error": "In our tests on 28 metals, its plasma frequencies missed the measured ones by 13% in the median and were mostly too high, most of all in the magnets Fe and FeSn, at 1.7 and 2.6 times the measured."}, "notes": ["BoltzTraP2 interpolated the bands from 1388 irreducible k-points. The sums over the Fermi surface are at 300 K, without spin–orbit coupling. The plasma frequency is Drude's, unscreened. All electrons are taken to have one mean free path λ, which isn't calculated. Correlations that make electrons heavier are left out.", "These are the figures of the magnetic order that is given, and can change much with that order."], "caution": "The crystal's structure or ground state is in some doubt; see the notes after the results.", "structure": {"cell": {"a": 9.066, "b": 3.763, "c": 9.27, "beta": 105.1}, "sites": [["Ca", "2e", 0.0243, 0.25, 0.1852], ["Y", "2e", 0.2, 0.25, 0.5844], ["Y", "2e", 0.3396, 0.25, 0.976], ["Y", "2e", 0.5957, 0.25, 0.6664], ["Ir", "2e", 0.5956, 0.25, 0.2357]], "relaxed_in": "r²SCAN", "starting_structure": "a calculated one from the Alexandria database"}, "values": {"plasma_frequency_eV": 1.92, "rms_fermi_velocity_1e5_m_per_s": 2.3, "resistivity_times_mean_free_path_1e-16_ohm_m2": 34.3, "lowest_plasma_frequency_eV": 1.48, "highest_plasma_frequency_eV": 2.24, "resistivity_times_mean_free_path_along_best_axis_1e-16_ohm_m2": 25.7, "resistivity_times_mean_free_path_along_worst_axis_1e-16_ohm_m2": 50.8, "spin_polarisation_of_current_percent": 14}, "ground_state": {"method": "r²SCAN", "program": "dft", "energy_above_hull_meV_per_atom": 48, "magnetic_order": "ferromagnetic", "kind_of_order_is_decided_in_this_method": false}, "notes_on_the_results": {"notes": ["The plasma frequency is 2.24 eV along b, 1.95 at 3° from [10−1] and 1.48 at 4° from [101], with a root mean square of 1.92.", "The resistivity times λ is 25.7 × 10⁻¹⁶ Ω m² along b, 34.7 along [10−1] and 50.8 along [101], with a harmonic mean of 34.3.", "The mean plasma frequency is 1.45 eV for the majority spin and 1.26 eV for the minority spin, which add in squares. In these sums the two spins have 0.40 and 0.41 states per eV and atom, with root-mean-square velocities of 2.47 and 2.12 × 10⁵ m/s. With one relaxation time, the current's spin polarisation is 14%, in favour of the majority spin.", "The remaining notes are on the crystal's structure and ground state.", "The crystal's relaxation began in space group P-1 with 10 atoms in the primitive cell, and ended within 0.03 Å of the higher symmetry of space group P2_1/m.", "DFT often gives a metal weak moments that the real one lacks, so this one's may not be real."]}, "run_times": {"this_property": ["r²SCAN single point with band energies, 8 runs (10 atoms, 330 k-points, spin-polarised): from 38 s (bands at 72 k-points) to 2.7 min (bands at 504 k-points) on 16 vCPUs, summing to 15 min.", "BoltzTraP2, band interpolation and Boltzmann transport, 4 runs (10 atoms, 19 bands): from 5 s (72 irreducible k-points) to 17 s (1,388 irreducible k-points) on 4 vCPUs (AMD EPYC), summing to 33 s.", "Together these used 4.2 vCPU-hours."]}}